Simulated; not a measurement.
{"formula": "Cs3Fe2F9", "space_group": "P6_3/mmc", "property": "Bader charges", "method": {"name": "r²SCAN+U (U = 2.5 eV on Fe), with Bader's analysis of the density", "program": "our DFT code", "known_error": "In our tests on over 100 crystals, our DFT code's and VASP's mean charges of an element differed by 0.01 e in the median, and by about 0.3 e at most, in perchlorates, where our DFT code's match a calculation with all the electrons."}, "notes": ["A Bader charge is not an oxidation state: in a salt it's usually smaller, and in an alloy it also counts how the atoms share the space.", "Our own script averages the atoms' charges, and gives any maximum of the density on a bond between two like atoms of a non-metal or metalloid to those atoms.", "The remaining notes are on the crystal's structure and ground state.", "In our tests on five chlorides and bromides, the gap in r²SCAN with a U was up to 1.5 eV too narrow. We have tested no fluoride, whose gap may be several eV too narrow.", "r²SCAN+U can choose the wrong magnetic order, or give one to a crystal that really has none."], "caution": "The crystal's structure or ground state is in some doubt; see the notes after the results.", "structure": {"cell": {"a": 6.341, "c": 14.754}, "sites": [["Cs", "2c", "1/3", "2/3", 0.25], ["Cs", "4f", "1/3", "2/3", 0.5688], ["Fe", "4e", 0, 0, 0.1513], ["F", "6h", 0.867, 0.734, 0.25], ["F", "12k", 0.151, 0.302, 0.093]], "relaxed_in": "r²SCAN+U (U = 2.5 eV on Fe)", "starting_structure": "a measured one from the Crystallography Open Database"}, "values": {"mean_charges_e": {"Cs": 0.94, "Fe": 2.09, "F": -0.78}, "mean_basin_volumes_Å3": {"Cs": 33.9, "Fe": 7.5, "F": 15.5}}, "ground_state": {"method": "r²SCAN+U", "program": "our DFT code", "energy_above_hull_meV_per_atom": 0, "magnetic_order": "antiferromagnetic", "kind_of_order_is_decided_in_this_method": false}, "notes_on_the_results": {"notes": ["The remaining notes are on the crystal's structure and ground state.", "The magnetic order is undecided, since the lowest states are too close to rank with confidence."]}, "run_times": {"this_property": ["Our DFT code, r²SCAN+U single point with Bader charges (28 atoms, 108 k-points, spin-polarised): 61 s on 16 vCPUs (AMD EPYC)."]}}